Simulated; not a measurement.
{"formula": "C28H30MnN6O8S2", "space_group": "P-1", "property": "orbital make-up of the electronic states", "method": {"name": "r²SCAN+rVV10, with Löwdin's projections of the states", "program": "our DFT code", "known_error": "In our tests on 61 crystals, our DFT code and VASP agreed within 0.05 eV on a centre and 1 point on a share nine times in ten, but another choice of orbitals often changes a share by 10 to 60% of itself, and typically moves a centre by 0.1 eV, or by 0.3 for an early metal's d and 0.7 for a metal's p."}, "notes": ["Our DFT code projects the states on free atoms' orbitals, made orthogonal by Löwdin's method, and our own script averages over energy, so counts and shares are approximate.", "A shell's centre is the mean energy of the middle 80% of its filled states, over all its element's atoms, and its marks are the means around their 10% and 90% points. Its count includes its share of the bonds, so a formally empty shell has one too.", "What a shell has below the lowest energy that is counted, as in the 2s bands of N, O and F, is left out, so its count can be short.", "Energies are from the valence-band top, and states are counted down to −12 eV. A shell may have gaps between its marks, so its centre is a mean and needn't be a level. Weight in a distant band can pull a mark far out, and the centre too.", "The shares of the highest filled and the lowest empty state are means over any states that are degenerate with them. Those within 0.3 eV can differ, since a flatter band nearby can outweigh that state.", "The rest of the states lies in shells that aren't named, such as most elements' outer s, or in no orbital, as between the atoms. Most metals' empty p shells aren't projected on, so their neighbours' counts and shares take in part of that weight.", "The remaining notes are on the crystal's structure and ground state.", "Without a U, the gap in r²SCAN+rVV10 of a compound with moments on an open d shell can be several times too narrow.", "r²SCAN+rVV10 can choose the wrong magnetic order, or give one to a crystal that really has none."], "caution": "The crystal's structure or ground state is in some doubt; see the notes after the results.", "values": {"filled_shells": {"N 2p": {"electrons_per_atom": 3.2, "centre_eV": -5.12, "lower_mark_eV": -8.8, "upper_mark_eV": -2.1}, "H 1s": {"electrons_per_atom": 0.6, "centre_eV": -6.54, "lower_mark_eV": -9.4, "upper_mark_eV": -3.5}, "Mn 3d": {"electrons_per_atom": 5.2, "centre_eV": -1.82, "lower_mark_eV": -4.9, "upper_mark_eV": -0.1}, "C 2p": {"electrons_per_atom": 2.5, "centre_eV": -6.4, "lower_mark_eV": -9.7, "upper_mark_eV": -3.1}, "O 2p": {"electrons_per_atom": 4.5, "centre_eV": -5.32, "lower_mark_eV": -8.7, "upper_mark_eV": -2.5}, "S 3p": {"electrons_per_atom": 4.4, "centre_eV": -2.95, "lower_mark_eV": -6.9, "upper_mark_eV": -1.4}}, "shares_within_0.3_eV_of_the_valence_band_top_percent": {"Mn 3d": 63, "N 2p": 12, "O 2p": 8, "C 2p": 4, "S 3p": 4, "H 1s": 2, "the rest": 9}, "shares_within_0.3_eV_of_the_conduction_band_bottom_percent": {"C 2p": 67, "O 2p": 30, "S 3p": 1, "the rest": 2}, "shares_of_the_highest_filled_state_percent": {"Mn 3d": 60, "N 2p": 19, "C 2p": 4, "S 3p": 4, "H 1s": 2, "O 2p": 1, "the rest": 10}, "shares_of_the_lowest_empty_state_percent": {"C 2p": 65, "O 2p": 31, "S 3p": 1, "the rest": 2}, "other_spins_edge_below_the_valence_band_top_eV": 1.48, "other_spins_edge_above_the_conduction_band_bottom_eV": 0.0, "top_and_bottom_have_opposite_spins": false}, "structure": {"cell": {"a": 6.948, "b": 7.762, "c": 14.695, "alpha": 102.64, "beta": 100.03, "gamma": 92.6}, "sites": [["N", "2i", 0.0603, 0.0985, 0.8726], ["N", "2i", 0.0772, 0.6516, 0.4151], ["N", "2i", 0.1165, 0.2524, 0.0932], ["H", "2i", 0.0407, 0.358, 0.9394], ["H", "2i", 0.0689, 0.4785, 0.7983], ["H", "2i", 0.0803, 0.8475, 0.7933], ["H", "2i", 0.1122, 0.9454, 0.6471], ["H", "2i", 0.1394, 0.1755, 0.5672], ["H", "2i", 0.218, 0.3944, 0.6367], ["H", "2i", 0.2912, 0.6451, 0.9438], ["H", "2i", 0.2793, 0.9324, 0.2875], ["H", "2i", 0.3416, 0.8861, 0.0895], ["H", "2i", 0.3454, 0.1848, 0.4389], ["H", "2i", 0.3727, 0.8204, 0.8955], ["H", "2i", 0.4305, 0.7136, 0.1918], ["H", "2i", 0.4643, 0.0844, 0.2724], ["H", "2i", 0.4701, 0.0812, 0.6643], ["H", "2i", 0.5271, 0.7635, 0.9913], ["Mn", "1a", 0, 0, 0], ["C", "2i", 0.0573, 0.2714, 0.8729], ["C", "2i", 0.0733, 0.3376, 0.7942], ["C", "2i", 0.0816, 0.9866, 0.7923], ["C", "2i", 0.0939, 0.2202, 0.7107], ["C", "2i", 0.0987, 0.0419, 0.7104], ["C", "2i", 0.1061, 0.2833, 0.6219], ["C", "2i", 0.1041, 0.4729, 0.408], ["C", "2i", 0.2439, 0.7607, 0.4645], ["C", "2i", 0.2411, 0.3382, 0.1528], ["C", "2i", 0.3102, 0.4661, 0.4545], ["C", "2i", 0.3747, 0.7747, 0.9606], ["C", "2i", 0.3948, 0.6401, 0.4888], ["C", "2i", 0.4118, 0.3197, 0.4646], ["C", "2i", 0.4295, 0.9477, 0.2757], ["O", "2i", 0.0225, 0.6473, 0.6273], ["O", "2i", 0.255, 0.9214, 0.4829], ["O", "2i", 0.2914, 0.9024, 0.0249], ["O", "2i", 0.4528, 0.8369, 0.1879], ["S", "2i", 0.4114, 0.4549, 0.2364]], "relaxed_in": "r²SCAN+rVV10", "starting_structure": "a measured one from the Crystallography Open Database"}, "ground_state": {"method": "r²SCAN+rVV10", "program": "our DFT code", "energy_above_hull_meV_per_atom": 219, "magnetic_order": "ferromagnetic", "kind_of_order_is_decided_in_this_method": false}, "notes_on_the_results": {"notes": ["The remaining notes are on the crystal's structure and ground state.", "The magnetic order is undecided, since the lowest states are too close to rank with confidence."]}, "run_times": {"this_property": ["Our DFT code, r²SCAN+rVV10 single point with density of states (75 atoms, 60 k-points, 256-point k-mesh for the density of states, spin-polarised): 11 min on 16 vCPUs (AMD EPYC)."]}}